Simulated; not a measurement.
{"formula": "CaVO3", "space_group": "C2/c", "property": "dielectric response", "method": {"name": "PBEsol+U (U = 2.4 eV on V) perturbation theory, at 0 K, in its magnetic order", "program": "dft", "known_error": "In our tests of PBEsol on magnetic insulators, nearly all with a U, the electronic permittivity was typically 17% above the measured one (17 crystals, whose mean errors ran from 5 to 40%), and the static one typically 15% off, mostly too high, and at worst by about 43% (19, many measured at room temperature)."}, "notes": ["The remaining notes are on the crystal's structure and ground state.", "r²SCAN+U can choose the wrong magnetic order, or give one to a crystal that really has none.", "A U can give moments to a compound with one d electron that really has none, as it does the metal SrVO₃, and VO₂, whose ions really pair.", "With a U, an order of the d orbitals can distort a crystal far more than it really does."], "caution": "Some of these results are doubtful; see the notes after them.", "values": {"static_permittivity": null, "electronic_permittivity": null, "ionic_permittivity": null, "refractive_index": null, "principal_refractive_indices": null, "birefringence": null, "reflectance_below_the_gap": null, "electronic_polarisability_Å3_per_formula_unit": null, "static_permittivity_tensor": null, "electronic_permittivity_tensor": null, "born_charges_e": null, "infrared_active_frequencies_cm-1": null, "permittivity_that_each_adds": null, "other_optical_frequencies_cm-1": null, "highest_polar_longitudinal_frequency_cm-1": null}, "structure": {"cell": {"a": 9.388, "b": 5.236, "c": 5.263, "beta": 123.71}, "sites": [["Ca", "4e", 0, 0.2429, 0.25], ["V", "4c", 0.25, 0.25, 0], ["O", "4e", 0, 0.7801, 0.25], ["O", "8f", 0.2373, 0.4538, 0.6771]], "relaxed_in": "r²SCAN+U (U = 1 eV on V)", "starting_structure": "a calculated one from the Open Quantum Materials Database"}, "ground_state": {"method": "r²SCAN+U", "program": "dft", "energy_above_hull_meV_per_atom": 12, "magnetic_order": "antiferromagnetic"}, "notes_on_the_results": {"notes": ["In r²SCAN+U the gap is under 0.3 eV, so the crystal was relaxed again in PBEsol+U, with a U of 2.4 eV on V. These results are for that crystal, and the structure that is given is the one from which it began. The new cell is 1.1% smaller, and its gap on the k-mesh is 0.15 eV.", "The numbers that follow are only as calculated, and are too unsure to count as results. In PBEsol+U the least direct gap is only 0.17 eV, under our limit of 0.3 eV, below which the response to a field may not be converged.", "Electronic permittivity ε∞, with the ions held: 9.80 along b, and from 7.94 to 9.41 in the plane of a and c, with a mean of 9.05. Well below the gap and above the vibrations, the mean gives a refractive index of 3.008, and the birefringence is 0.312. The least direct gap is only 0.17 eV in PBEsol+U, whose gaps are usually too narrow, so the electronic permittivity and the figures that grow with it may be too large. In our tests r²SCAN's ε∞ was 7% above measurement in GaAs, but 29% in Cu₂O, whose band edge has d states.", "Born charges in e, as means over directions: Ca +2.52, V +6.62 (principal values +5.27, +5.98 and +8.60), O1 −2.82 (principal values −4.99, −1.88 and −1.58), O2 −3.16 (principal values −5.76, −1.97 and −1.75).", "The static permittivity is too unsure to count as a result. A vibration at Γ is imaginary, at 77i cm⁻¹, so in PBEsol+U the crystal would distort, unless zero-point motion or heat holds it. The ions' response holds only at a minimum. Moving the atoms along the vibration at 77i cm⁻¹ would lower the space group to P-1. As calculated, the static permittivity would be 73.1 along b, and from 31.5 to 66.8 in the plane of a and c, with a mean of 57.1.", "Optical vibrations at Γ, without the longitudinal shift, run from 77i to 782 cm⁻¹, and number 27. The lowest optical vibration's kinetic energy is 87% O and 13% Ca, and the highest one's 100% O. With the field that a long polar wave brings, the polar vibrations reach 745 cm⁻¹ at most, so the highest frequency is still the 782 of one that isn't polar.", "By site, the lowest vibration's kinetic energy is 54% O1, 33% O2 and 13% Ca.", "The remaining notes are on the crystal's structure and ground state.", "The crystal's relaxation began in space group R-3c with 10 atoms in the primitive cell, and didn't keep that symmetry.", "The crystal lies 12 meV per atom above another structure of this formula, one from the Materials Project in space group P2_1/c."]}, "run_times": {"this_property": ["PBEsol+U single point, 4 runs (20 atoms, spin-polarised): from 9 s (24 k-points, light settings) to 13 s (36 k-points) on 4 vCPUs (Intel Xeon), summing to 45 s.", "PBEsol+U single point, 2 runs (20 atoms, spin-polarised): 14 s (200 k-points) and 19 s (192 k-points) on 16 vCPUs (Intel Xeon).", "PBEsol+U search for the lowest filling of the orbitals, 2 runs (20 atoms, 12 k-points, spin-polarised, light settings): 7 to 60 s each on 4 vCPUs (Intel Xeon).", "PBEsol+U relaxation (20 atoms, 90 k-points, spin-polarised, 7 steps): 19 s on 16 vCPUs (Intel Xeon).", "PBEsol+U single point with band energies, 2 runs (20 atoms, 200 k-points, spin-polarised): 16 s (bands at 45 k-points) and 25 s (bands at 155 k-points) on 16 vCPUs.", "PBEsol+U DFPT Γ-point phonons, permittivity and Born charges with their ground state (20 atoms, 200 k-points, 800-point k-mesh for the field's response in a reduced basis, spin-polarised): 26 min on 32 vCPUs (Intel Xeon).", "Together these used 14 vCPU-hours."]}}